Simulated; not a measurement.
{"formula": "TiOF2", "space_group": "C222_1", "property": "Raman spectrum", "method": {"name": "harmonic modes at Γ, from force constants by displacements in r²SCAN+rVV10, and Born charges and Raman tensors by perturbation theory in r²SCAN, with Placzek's formula for a powder's areas at 532 nm and 300 K, off resonance", "program": "The DFT code, with our own scripts for the modes, their symmetries and their areas", "known_error": "In our tests on 40 insulators, half of 110 measured Raman lines were met within 1.4%, and nine in ten within 7%; the line of largest area was the one that is measured strongest in 8 of 10 crystals (whose spectra we took from memory), and no efficiency was set against a measured one."}, "notes": ["Strongest means of largest area. Widths aren't calculated, and a narrow line may stand taller.", "Only a few kinds of bond are examined in naming a mode's motion, so it may also stretch others.", "Stability away from Γ wasn't calculated.", "The remaining notes are on the crystal's structure and ground state.", "In a wide-gap oxide of Ti, V, Nb, Ta, Mo or W, the gap in r²SCAN+rVV10 is typically 0 to 15% below the measured edge of absorption, by our tests."], "caution": "The crystal's structure or ground state is in some doubt; see the notes after the results.", "structure": {"cell": {"a": 4.913, "b": 8.72, "c": 9.029}, "sites": [["Ti", "8c", 0.2228, 0.1548, 0.3774], ["O", "4a", 0.6933, 0, 0], ["O", "4b", 0, 0.6515, 0.25], ["F", "4b", 0, 0.0202, 0.25], ["F", "4b", 0, 0.2958, 0.25], ["F", "8c", 0.1315, 0.1848, 0.9941]], "relaxed_in": "r²SCAN+rVV10", "starting_structure": "a calculated one from the Materials Project"}, "values": {"lines_allowed_by_symmetry": 45, "strongest_line_cm-1": 418, "strongest_line_percent_of_area": 43, "strongest_line_efficiency_1e-9_per_cm_per_sr": 310, "total_efficiency_1e-9_per_cm_per_sr": 700, "lines": [{"frequency_cm-1": 74, "symmetry": "B1", "area_percent_of_strongest": 9, "kinetic_energy_and_motion": "Ti 44%, F 39%, O 18%"}, {"frequency_cm-1": 109, "symmetry": "B1", "area_percent_of_strongest": 11, "kinetic_energy_and_motion": "F 38%, Ti 34%, O 29%"}, {"frequency_cm-1": 137, "symmetry": "B3", "area_percent_of_strongest": "<1", "kinetic_energy_and_motion": "F 65%, O 31%"}, {"frequency_cm-1": 151, "symmetry": "A", "area_percent_of_strongest": 3, "kinetic_energy_and_motion": "F 72%, O 18%"}, {"frequency_cm-1": 166, "symmetry": "B3", "area_percent_of_strongest": "<1", "kinetic_energy_and_motion": "F 96%"}, {"frequency_cm-1": 166, "symmetry": "B1", "area_percent_of_strongest": 1, "kinetic_energy_and_motion": "F 52%, Ti 46%"}, {"frequency_cm-1": 168, "symmetry": "B2", "area_percent_of_strongest": "<1", "kinetic_energy_and_motion": "O 57%, F 42%"}, {"frequency_cm-1": 186, "symmetry": "B3", "area_percent_of_strongest": 2, "kinetic_energy_and_motion": "F 61%, Ti 30%"}, {"frequency_cm-1": 204, "symmetry": "B1", "area_percent_of_strongest": 6, "kinetic_energy_and_motion": "F 84%"}, {"frequency_cm-1": 206, "symmetry": "A", "area_percent_of_strongest": 12, "kinetic_energy_and_motion": "O 47%, F 34%, Ti 19%"}, {"frequency_cm-1": 227, "symmetry": "B1", "area_percent_of_strongest": 5, "kinetic_energy_and_motion": "O 40%, F 40%, Ti 20%"}, {"frequency_cm-1": 231, "symmetry": "A", "area_percent_of_strongest": 2, "kinetic_energy_and_motion": "F 93%"}, {"frequency_cm-1": 245, "symmetry": "B3", "area_percent_of_strongest": "<1", "kinetic_energy_and_motion": "Ti 47%, O 29%, F 23%"}, {"frequency_cm-1": 249, "symmetry": "A", "area_percent_of_strongest": "<1", "kinetic_energy_and_motion": "O 43%, F 40%, Ti 17%"}, {"frequency_cm-1": 263, "symmetry": "B2", "area_percent_of_strongest": "<1", "kinetic_energy_and_motion": "F 38%, O 31%, Ti 31%"}, {"frequency_cm-1": 265, "symmetry": "B3", "area_percent_of_strongest": 3, "kinetic_energy_and_motion": "F 36%, O 34%, Ti 29%"}, {"frequency_cm-1": 276, "symmetry": "B1", "area_percent_of_strongest": "<1", "kinetic_energy_and_motion": "O 46%, Ti 39%, F 16%"}, {"frequency_cm-1": 284, "symmetry": "B3", "area_percent_of_strongest": "<1", "kinetic_energy_and_motion": "F 84%"}, {"frequency_cm-1": 291, "symmetry": "B1", "area_percent_of_strongest": "<1", "kinetic_energy_and_motion": "F 84%"}, {"frequency_cm-1": 294, "symmetry": "B2", "area_percent_of_strongest": "<1", "kinetic_energy_and_motion": "F 58%, O 35%"}, {"frequency_cm-1": 306, "symmetry": "A", "area_percent_of_strongest": "<1", "kinetic_energy_and_motion": "O 46%, F 29%, Ti 25%"}, {"frequency_cm-1": 312, "symmetry": "B2", "area_percent_of_strongest": "<1", "kinetic_energy_and_motion": "O 50%, F 46%"}, {"frequency_cm-1": 319, "symmetry": "B3", "area_percent_of_strongest": 2, "kinetic_energy_and_motion": "F 47%, O 40%"}, {"frequency_cm-1": 338, "symmetry": "B2", "area_percent_of_strongest": 1, "kinetic_energy_and_motion": "F 56%, Ti 30%"}, {"frequency_cm-1": 349, "symmetry": "B1", "area_percent_of_strongest": 1, "kinetic_energy_and_motion": "F 51%, O 49%"}, {"frequency_cm-1": 353, "symmetry": "B3", "area_percent_of_strongest": 2, "kinetic_energy_and_motion": "F 88%; stretches Ti–F"}, {"frequency_cm-1": 361, "symmetry": "B1", "area_percent_of_strongest": 11, "kinetic_energy_and_motion": "F 93%; stretches Ti–F"}, {"frequency_cm-1": 383, "symmetry": "A", "area_percent_of_strongest": 6, "kinetic_energy_and_motion": "F 63%, O 19%, Ti 18%"}, {"frequency_cm-1": 387, "symmetry": "B2", "area_percent_of_strongest": "<1", "kinetic_energy_and_motion": "F 71%, Ti 23%; stretches Ti–F"}, {"frequency_cm-1": 407, "symmetry": "B3", "area_percent_of_strongest": "<1", "kinetic_energy_and_motion": "F 82%; stretches Ti–F"}, {"frequency_cm-1": 415, "symmetry": "B1", "area_percent_of_strongest": "<1", "kinetic_energy_and_motion": "F 79%; stretches Ti–F"}, {"frequency_cm-1": 418, "symmetry": "A", "area_percent_of_strongest": 100, "kinetic_energy_and_motion": "Ti 54%, F 42%; stretches Ti–F"}, {"frequency_cm-1": 451, "symmetry": "B2", "area_percent_of_strongest": 11, "kinetic_energy_and_motion": "Ti 86%"}, {"frequency_cm-1": 477, "symmetry": "B1", "area_percent_of_strongest": 2, "kinetic_energy_and_motion": "F 71%, Ti 17%; stretches Ti–F"}, {"frequency_cm-1": 485, "symmetry": "A", "area_percent_of_strongest": 11, "kinetic_energy_and_motion": "F 61%, Ti 38%"}, {"frequency_cm-1": 490, "symmetry": "B2", "area_percent_of_strongest": 1, "kinetic_energy_and_motion": "F 84%; stretches Ti–F"}, {"frequency_cm-1": 499, "symmetry": "B3", "area_percent_of_strongest": 3, "kinetic_energy_and_motion": "Ti 62%, O 34%"}, {"frequency_cm-1": 507, "symmetry": "B3", "area_percent_of_strongest": 1, "kinetic_energy_and_motion": "F 70%, Ti 25%; stretches Ti–F"}, {"frequency_cm-1": 533, "symmetry": "A", "area_percent_of_strongest": 5, "kinetic_energy_and_motion": "Ti 51%, F 38%; stretches Ti–F"}, {"frequency_cm-1": 536, "symmetry": "B2", "area_percent_of_strongest": "<1", "kinetic_energy_and_motion": "F 52%, Ti 42%; stretches Ti–F"}, {"frequency_cm-1": 549, "symmetry": "B1", "area_percent_of_strongest": "<1", "kinetic_energy_and_motion": "O 83%; stretches Ti–O"}, {"frequency_cm-1": 554, "symmetry": "A", "area_percent_of_strongest": 5, "kinetic_energy_and_motion": "Ti 65%, F 28%; stretches Ti–F"}, {"frequency_cm-1": 919, "symmetry": "B2", "area_percent_of_strongest": "<1", "kinetic_energy_and_motion": "O 75%, Ti 17%; stretches Ti–O"}, {"frequency_cm-1": 927, "symmetry": "B1", "area_percent_of_strongest": 3, "kinetic_energy_and_motion": "O 88%; stretches Ti–O"}, {"frequency_cm-1": 945, "symmetry": "B3", "area_percent_of_strongest": "<1", "kinetic_energy_and_motion": "O 79%, Ti 16%; stretches Ti–O"}], "optical_modes_by_where_symmetry_allows_them": {"Raman": "10A", "Raman and infrared": "13B1 + 10B2 + 12B3"}, "mean_electronic_permittivity": 3.69}, "ground_state": {"method": "r²SCAN+rVV10", "program": "dft", "energy_above_hull_meV_per_atom": 16, "magnetic_order": "none"}, "notes_on_the_results": {"notes": ["In the vibration at 418 cm⁻¹, with the largest move of an atom taken as 0.1 Å, the first-order changes of length include +0.01 to +0.08 Å for Ti–O (1.78 to 1.79 Å long) and −0.15 to +0.10 Å for Ti–F (1.89 to 2.11 Å long, and changing most at 2.11).", "For the three strongest lines, the sites with at least 15% of the kinetic energy are: Ti (54%) and F3 (31%) in the A line at 418 cm⁻¹; O2 (34%), F3 (22%) and Ti (19%) in the A line at 206 cm⁻¹; Ti (86%) in the B2 line at 451 cm⁻¹. An element's sites are numbered in the structure's order.", "Polar modes are given at their transverse frequencies, with only the Raman area that is scattered within about 15 cm⁻¹ of those. Their longitudinal and oblique waves scatter at other frequencies, up to 1032 cm⁻¹, and are left out of the lines, the total and the shares.", "The remaining notes are on the crystal's structure and ground state.", "The crystal's relaxation began in space group P2_1 with 16 atoms in the primitive cell, and ended within 0.03 Å of the higher symmetry of space group C222_1.", "The crystal's strongest bonds, judged by their lengths, formed layers before its relaxation, and now form a three-dimensional network.", "The crystal lies 16 meV per atom above another structure of this formula, one from our own calculations in space group P3_121."]}, "run_times": {"this_property": ["r²SCAN+rVV10 finite-difference Γ-point phonons with their ground state (16 atoms, 48 k-points): 1.9 min on 16 vCPUs (Intel Xeon).", "r²SCAN DFPT permittivity and Born charges with their ground state (16 atoms, 48 k-points, further k-points of its own for the field's response): 13 s on 16 vCPUs (Intel Xeon).", "r²SCAN DFPT Raman tensors and χ⁽²⁾ with their ground state (16 atoms, 24 k-points, 48-point k-mesh for the density and further k-points of its own for the field's response): 74 s on 16 vCPUs (Intel Xeon).", "Together these used 54 vCPU-minutes."]}}